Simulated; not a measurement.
{"material": "Ag(001) on HfSi(210) (FeB structure)", "family": "metal films on silicides and a germanide", "design": {"metal": "Ag(001)", "substrate": "HfSi(210)"}, "interface": "Ag(001) on HfSi(210) (FeB structure)", "metal_structure": "fcc", "model": "A clean film on a clean face, at 0 K. It is strained to a common cell with at least six of its atoms to a layer, and never to a smaller one or a multiple of that, even where the two lattices match, so it usually meets the face at many different sites. The work of adhesion is the work to part them, or twice the metal's surface energy if that is less. The contact angle follows from it by the Young–Dupré equation.", "method": "r²SCAN+rVV10 with PAW at 450 eV, in the DFT code. The learned potential PET-MAD searched for the face's reconstruction and the film's placing, and DFT relaxed the lowest that it found, with the ceramic's lower half held and the film's outer layers rigid. There is no dipole correction. Each material's crystal and surface energy, and an insulator's band edges, were calculated once beforehand, and aren't among this design's timed runs.", "check_against_measurements": {"summary": "No measurement of wetting was found for these crystals, so the values are unchecked. On insulating oxides and halides, the same method's changes were 0.73 J/m² off, against 0.84 for predicting none.", "properties": {}}, "work_of_adhesion_J_per_m2": 2.13, "work_to_part_J_per_m2": 2.13, "work_to_part_before_sides_relax_J_per_m2": 2.29, "work_to_part_by_PET_MAD_J_per_m2": 1.9, "given_back_as_sides_relax_J_per_m2": {"film": 0.1, "ceramic": 0.05}, "contact_angle_degrees": 50, "metal_surface_energy_J_per_m2": 1.29, "ceramic_surface_energy_mean_of_both_faces_J_per_m2": 1.83, "first_layer_above_highest_ceramic_atom_angstrom": 1.88, "first_layer_to_nearest_ceramic_atom": {"Ag–Si": {"least_angstrom": 2.42, "mean_angstrom": 2.67, "film_atoms": 13, "film_atoms_near_the_least": 9, "near_means_within_angstrom": 0.35}, "Ag–Hf": {"least_angstrom": 2.8, "mean_angstrom": 2.99, "film_atoms": 13, "film_atoms_near_the_least": 12, "near_means_within_angstrom": 0.35}}, "in_the_top_angstrom_of_a_cell_of_the_bare_face": "4 Si and 4 Hf", "area_angstrom2": 106.2, "film_principal_strains": [0.0039, -0.0204], "angle_as_laid_between_film_shortest_in_plane_bond_and_face_shortest_repeat_degrees": 33.0, "k_mesh": [3, 3, 1], "crystals": ["HfSi is indexed in Pnma, with a = 6.851 Å, b = 3.763 Å, c = 5.215 Å, as DFT relaxed it. It started from the Crystallography Open Database's entry 1538648, which PET-MAD relaxed first."], "structure_relaxed_by_PET_MAD": {"cell_angstrom": [[-10.178, 0.0, 0.0], [0.0, -10.43, 0.0], [0.0, 0.0, 27.963]], "elements": ["Si", "Si", "Si", "Si", "Hf", "Hf", "Hf", "Hf", "Hf", "Hf", "Hf", "Hf", "Si", "Si", "Si", "Si", "Si", "Si", "Si", "Si", "Hf", "Hf", "Hf", "Hf", "Hf", "Hf", "Hf", "Hf", "Si", "Si", "Si", "Si", "Si", "Si", "Si", "Si", "Hf", "Hf", "Hf", "Hf", "Hf", "Hf", "Hf", "Hf", "Si", "Si", "Si", "Si", "Si", "Si", "Si", "Si", "Hf", "Hf", "Hf", "Hf", "Hf", "Hf", "Hf", "Hf", "Si", "Si", "Si", "Si", "Ag", "Ag", "Ag", "Ag", "Ag", "Ag", "Ag", "Ag", "Ag", "Ag", "Ag", "Ag", "Ag", "Ag", "Ag", "Ag", "Ag", "Ag", "Ag", "Ag", "Ag", "Ag", "Ag", "Ag", "Ag", "Ag", "Ag", "Ag", "Ag", "Ag", "Ag", "Ag", "Ag", "Ag", "Ag", "Ag", "Ag", "Ag", "Ag", "Ag", "Ag", "Ag", "Ag", "Ag", "Ag", "Ag", "Ag", "Ag", "Ag", "Ag", "Ag", "Ag"], "positions_angstrom": [[-3.288, -3.368, 5.501], [-3.288, -8.584, 5.501], [-8.377, -4.456, 5.5], [-8.377, -9.671, 5.5], [-0.654, -3.247, 5.914], [-0.654, -8.462, 5.914], [-5.743, -4.577, 5.914], [-5.743, -9.792, 5.914], [-2.696, -0.665, 6.354], [-2.696, -5.88, 6.354], [-7.785, -1.943, 6.354], [-7.785, -7.159, 6.354], [-5.093, -1.916, 6.201], [-5.093, -7.131, 6.201], [-0.004, -0.693, 6.202], [-0.004, -5.908, 6.202], [-6.068, -3.289, 8.158], [-6.068, -8.504, 8.158], [-0.979, -4.534, 8.158], [-0.979, -9.75, 8.158], [-8.472, -4.568, 8.307], [-8.472, -9.784, 8.307], [-3.383, -3.255, 8.307], [-3.383, -8.47, 8.307], [-5.453, -0.656, 8.819], [-5.453, -5.871, 8.819], [-0.364, -1.952, 8.819], [-0.364, -7.167, 8.819], [-7.851, -1.881, 8.979], [-7.851, -7.097, 8.979], [-2.762, -0.726, 8.979], [-2.762, -5.942, 8.979], [-8.789, -3.336, 10.68], [-8.786, -8.554, 10.682], [-3.701, -4.49, 10.688], [-3.701, -9.705, 10.668], [-1.012, -4.578, 10.861], [-1.01, -9.794, 10.858], [-6.102, -3.249, 10.867], [-6.098, -8.467, 10.853], [-8.142, -0.652, 11.411], [-8.141, -5.865, 11.38], [-3.052, -1.965, 11.37], [-3.049, -7.178, 11.364], [-0.364, -1.922, 11.493], [-0.359, -7.133, 11.509], [-5.453, -0.691, 11.502], [-5.451, -5.901, 11.499], [-1.303, -3.285, 13.346], [-1.296, -8.515, 13.354], [-6.402, -4.53, 13.372], [-6.386, -9.758, 13.358], [-3.693, -4.558, 13.382], [-3.712, -9.778, 13.328], [-8.813, -3.279, 13.351], [-8.774, -8.481, 13.354], [-0.646, -0.605, 13.766], [-0.717, -5.843, 13.797], [-5.756, -2.004, 13.792], [-5.76, -7.193, 13.768], [-3.078, -1.841, 14.094], [-3.129, -7.154, 14.073], [-8.189, -0.764, 14.21], [-8.214, -5.956, 14.13], [-17.808, -2.935, 16.146], [-11.806, -3.751, 15.991], [-9.404, -5.252, 16.269], [-15.74, -4.815, 15.966], [-13.25, -6.104, 16.29], [-10.974, -7.899, 16.042], [-8.72, -9.56, 16.198], [-17.37, -7.177, 16.257], [-14.772, -8.569, 16.127], [-12.546, -10.415, 16.126], [-10.1, -1.602, 16.312], [-16.368, -10.864, 16.23], [-14.281, -2.379, 16.309], [-8.203, -1.014, 18.356], [-12.159, -1.887, 18.3], [-9.767, -3.442, 18.366], [-16.083, -2.649, 18.357], [-13.737, -4.26, 18.333], [-11.339, -5.814, 18.288], [-9.084, -7.485, 18.303], [-17.601, -5.053, 18.298], [-15.282, -6.654, 18.27], [-12.893, -8.245, 18.28], [-10.629, -9.894, 18.279], [-16.841, -9.027, 18.328], [-14.466, -10.635, 18.307], [-18.016, -3.044, 20.425], [-11.753, -3.846, 20.425], [-9.404, -5.451, 20.425], [-15.668, -4.649, 20.425], [-13.319, -6.253, 20.425], [-10.97, -7.858, 20.425], [-8.621, -9.463, 20.425], [-17.233, -7.056, 20.425], [-14.885, -8.66, 20.425], [-12.536, -10.265, 20.425], [-10.187, -1.439, 20.425], [-16.45, -11.067, 20.425], [-14.102, -2.242, 20.425], [-8.23, -1.038, 22.463], [-12.144, -1.84, 22.463], [-9.796, -3.445, 22.463], [-16.059, -2.643, 22.463], [-13.71, -4.248, 22.463], [-11.362, -5.852, 22.463], [-9.013, -7.457, 22.463], [-17.625, -5.05, 22.463], [-15.276, -6.654, 22.463], [-12.927, -8.259, 22.463], [-10.579, -9.864, 22.463], [-16.842, -9.062, 22.463], [-14.493, -10.666, 22.463]]}, "structure_relaxed_by_DFT": {"cell_angstrom": [[-10.178, 0.0, 0.0], [0.0, -10.43, 0.0], [0.0, 0.0, 27.963]], "elements": ["Si", "Si", "Si", "Si", "Hf", "Hf", "Hf", "Hf", "Hf", "Hf", "Hf", "Hf", "Si", "Si", "Si", "Si", "Si", "Si", "Si", "Si", "Hf", "Hf", "Hf", "Hf", "Hf", "Hf", "Hf", "Hf", "Si", "Si", "Si", "Si", "Si", "Si", "Si", "Si", "Hf", "Hf", "Hf", "Hf", "Hf", "Hf", "Hf", "Hf", "Si", "Si", "Si", "Si", "Si", "Si", "Si", "Si", "Hf", "Hf", "Hf", "Hf", "Hf", "Hf", "Hf", "Hf", "Si", "Si", "Si", "Si", "Ag", "Ag", "Ag", "Ag", "Ag", "Ag", "Ag", "Ag", "Ag", "Ag", "Ag", "Ag", "Ag", "Ag", "Ag", "Ag", "Ag", "Ag", "Ag", "Ag", "Ag", "Ag", "Ag", "Ag", "Ag", "Ag", "Ag", "Ag", "Ag", "Ag", "Ag", "Ag", "Ag", "Ag", "Ag", "Ag", "Ag", "Ag", "Ag", "Ag", "Ag", "Ag", "Ag", "Ag", "Ag", "Ag", "Ag", "Ag", "Ag", "Ag", "Ag", "Ag"], "positions_angstrom": [[-3.288, -3.368, 5.501], [-3.288, -8.584, 5.501], [-8.377, -4.456, 5.5], [-8.377, -9.671, 5.5], [-0.654, -3.247, 5.914], [-0.654, -8.462, 5.914], [-5.743, -4.577, 5.914], [-5.743, -9.792, 5.914], [-2.696, -0.665, 6.354], [-2.696, -5.88, 6.354], [-7.785, -1.943, 6.354], [-7.785, -7.159, 6.354], [-5.093, -1.916, 6.201], [-5.093, -7.131, 6.201], [-0.004, -0.693, 6.202], [-0.004, -5.908, 6.202], [-6.068, -3.289, 8.158], [-6.068, -8.504, 8.158], [-0.979, -4.534, 8.158], [-0.979, -9.75, 8.158], [-8.472, -4.568, 8.307], [-8.472, -9.784, 8.307], [-3.383, -3.255, 8.307], [-3.383, -8.47, 8.307], [-5.453, -0.656, 8.819], [-5.453, -5.871, 8.819], [-0.364, -1.952, 8.819], [-0.364, -7.167, 8.819], [-7.851, -1.881, 8.979], [-7.851, -7.097, 8.979], [-2.762, -0.726, 8.979], [-2.762, -5.942, 8.979], [-8.829, -3.35, 10.679], [-8.828, -8.567, 10.668], [-3.743, -4.489, 10.676], [-3.742, -9.703, 10.662], [-1.055, -4.571, 10.869], [-1.056, -9.784, 10.865], [-6.147, -3.272, 10.871], [-6.14, -8.488, 10.858], [-8.199, -0.665, 11.387], [-8.209, -5.881, 11.35], [-3.113, -1.962, 11.343], [-3.117, -7.179, 11.343], [-0.422, -1.92, 11.492], [-0.434, -7.138, 11.511], [-5.52, -0.701, 11.503], [-5.524, -5.917, 11.499], [-1.406, -3.288, 13.31], [-1.4, -8.525, 13.352], [-6.506, -4.559, 13.346], [-6.493, -9.781, 13.362], [-3.796, -4.563, 13.355], [-3.814, -9.775, 13.316], [-8.918, -3.31, 13.354], [-8.884, -8.514, 13.323], [-0.729, -0.619, 13.751], [-0.797, -5.856, 13.792], [-5.832, -2.03, 13.756], [-5.846, -7.213, 13.754], [-3.156, -1.821, 14.068], [-3.214, -7.146, 14.058], [-8.265, -0.828, 14.211], [-8.292, -6.017, 14.1], [-17.787, -2.818, 16.089], [-11.802, -3.673, 15.896], [-9.405, -5.154, 16.165], [-15.796, -4.831, 15.876], [-13.223, -6.002, 16.184], [-10.999, -7.922, 15.974], [-8.72, -9.533, 16.134], [-17.419, -7.168, 16.21], [-14.704, -8.484, 16.061], [-12.61, -10.468, 16.062], [-10.105, -1.55, 16.268], [-16.313, -10.737, 16.067], [-14.36, -2.426, 16.215], [-8.182, -0.976, 18.266], [-12.176, -1.876, 18.211], [-9.77, -3.412, 18.268], [-16.088, -2.62, 18.273], [-13.735, -4.236, 18.242], [-11.333, -5.785, 18.171], [-9.113, -7.471, 18.212], [-17.608, -5.024, 18.196], [-15.285, -6.619, 18.16], [-12.886, -8.216, 18.192], [-10.647, -9.891, 18.174], [-16.835, -8.997, 18.225], [-14.49, -10.615, 18.207], [-18.021, -3.024, 20.291], [-11.757, -3.826, 20.291], [-9.408, -5.431, 20.291], [-15.672, -4.628, 20.291], [-13.323, -6.233, 20.291], [-10.974, -7.838, 20.291], [-8.626, -9.442, 20.291], [-17.238, -7.035, 20.291], [-14.889, -8.64, 20.291], [-12.54, -10.245, 20.291], [-10.191, -1.419, 20.291], [-16.455, -11.047, 20.291], [-14.106, -2.221, 20.291], [-8.234, -1.018, 22.328], [-12.149, -1.82, 22.328], [-9.8, -3.425, 22.328], [-16.063, -2.622, 22.328], [-13.714, -4.227, 22.328], [-11.366, -5.832, 22.328], [-9.017, -7.436, 22.328], [-17.629, -5.029, 22.328], [-15.28, -6.634, 22.328], [-12.932, -8.239, 22.328], [-10.583, -9.844, 22.328], [-16.846, -9.041, 22.328], [-14.497, -10.646, 22.328]]}, "run_times": ["search of a film's placings with PET-MAD (116 atoms): 100 s on 16 vCPUs (AMD EPYC).", "r²SCAN+rVV10 relaxation of a slab, 5 runs (52 to 116 atoms): 57 to 643 s each on 16 vCPUs (AMD EPYC, Intel Xeon)."]}